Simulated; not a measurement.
{"formula": "Rb2MnCrS4", "space_group": "Fddd", "property": "Bader charges", "method": {"name": "r²SCAN+rVV10, with Bader's analysis of the density", "program": "our DFT code", "known_error": "In our tests on over 100 crystals, our DFT code's and VASP's mean charges of an element differed by 0.01 e in the median, and by about 0.3 e at most, in perchlorates, where our DFT code's match a calculation with all the electrons."}, "notes": ["A Bader charge is not an oxidation state: in a salt it's usually smaller, and in an alloy it also counts how the atoms share the space.", "Our own script averages the atoms' charges, and gives any maximum of the density on a bond between two like atoms of a non-metal or metalloid to those atoms.", "The remaining notes are on the crystal's structure and ground state.", "Without a U, the gap in r²SCAN+rVV10 of a compound with moments on an open d shell can be several times too narrow.", "r²SCAN+rVV10 can choose the wrong magnetic order, or give one to a crystal that really has none."], "caution": "The crystal's structure or ground state is in some doubt; see the notes after the results.", "values": {"mean_charges_e": {"Rb": 0.83, "Mn": 1.15, "Cr": 1.32, "S": -1.03}, "mean_basin_volumes_Å3": {"Rb": 28.2, "Mn": 13.4, "Cr": 10.2, "S": 34.1}}, "structure": {"origin_choice": 2, "cell": {"a": 5.649, "b": 13.296, "c": 23.068}, "sites": [["Rb", "16g", 0.125, 0.125, 0.446], ["Mn", "8a", 0.125, 0.125, 0.125], ["Cr", "8b", 0.125, 0.125, 0.625], ["S", "32h", 0.1002, 0.2795, 0.9287]], "relaxed_in": "r²SCAN+rVV10", "starting_structure": "a calculated one from the Alexandria database"}, "ground_state": {"method": "r²SCAN+rVV10", "program": "our DFT code", "energy_above_hull_meV_per_atom": 49, "magnetic_order": "antiferromagnetic", "kind_of_order_is_decided_in_this_method": false}, "notes_on_the_results": {"notes": ["The remaining notes are on the crystal's structure and ground state.", "The magnetic order is undecided, since the lowest states are too close to rank with confidence."]}, "run_times": {"this_property": ["Our DFT code, r²SCAN+rVV10 single point with Bader charges (32 atoms, 60 k-points, spin-polarised): 2.1 min on 16 vCPUs (Intel Xeon)."]}}